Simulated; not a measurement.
{"defect": "N in place of O", "place": "2.0 Å into the amorphous SiO₂ from interface 2, monoclinic HfO₂(001) over amorphous SiO₂", "stack": "monoclinic HfO₂(001) on amorphous SiO₂", "series": ["N on the O site in a stack of monoclinic HfO₂(001) on amorphous SiO₂, by its depth at interface 2, monoclinic HfO₂(001) over amorphous SiO₂"], "model": "The clean cell has 267 atoms and is 11.5 × 11.6 Å in the plane. It repeats 13 Å of monoclinic HfO₂ and 14 Å of amorphous SiO₂, with no vacuum. The periodic stack has 13 Å of monoclinic HfO₂(001), at its own lattice, and 14 Å of amorphous SiO₂, with two abrupt interfaces and no hydrogen. The glass was melted and quenched between the crystal's faces, with springs to keep the crystal whole, on the learned potential NEP89, and then annealed on the learned potential PET-MAD, while a restraint kept the layers from polarising along the normal. This one was chosen from 8 that r²SCAN relaxed, by their energies, gaps, built-in fields and odd coordinations. r²SCAN aged it by keeping whichever of 377 local disturbances lowered it, and relaxed its atoms and its period. It is one model of many possible local structures.", "method": "Plane-wave PAW DFT in our DFT code, with waves that fade out about a cutoff of 510 eV and end at 561, the one k-point (¼, ¼, ¼) and 0.01 eV of Gaussian smearing. The meta-GGA r²SCAN and the screened hybrid HSE06 each relaxed all the atoms, at a fixed lattice. The learned potential PET-MAD, which knows no charge, relaxed 46 starts near this site and proposed 12 forms. Rough neutral single points, and then the relaxed states' orbitals, suggested which charges could be stable with the Fermi level between about -0.6 and 6.9 eV on HSE06's scale below. No charge past ±4 was tried, nor past ±2 in a cell that differs from the clean one only by an O atom or an added H. This case is an exception, as its search went on to +5. r²SCAN relaxed the likeliest forms, and some that were built by rule, with the charge +5, +3, +2, +1, 0 or −1. In each charge that it held, it also relaxed any new form among the lowest two that another learned potential found from those forms and 32 or more distortions. That search had two rounds, whose starts and forms are counted together, repeats included. The second had more and other distortions, and handed up to twice as many forms to r²SCAN. There were also starts with the guest bonded to nearby O atoms, as nitrite, sulfite or selenite, and with any H of its own as a proton beside it. HSE06 relaxed the lowest of them and further starts, with the charge +5, +2, +1, 0 or −1. Each charge's lowest state was then solved again, in every functional, with a free spin and a search for lower electronic states. A charge counts only if it stays at the defect. Its periodic images are removed by this study's own solution of Komsa and Pasquarello's model, with a Gaussian charge and a fitted dipole between layers of calculated permittivity, lined up at the far atoms. As a check, HSE06 relaxed each state again in a cell of twice the area, without that search. A layer's band edges are calculated apart, in the same functional on a k-mesh, and lined up by the potential at its inner atoms. They are the bulk material's, and lack a thin layer's confinement, though a monolayer's are those of the lone sheet. A crystal's have r²SCAN's shift from spin–orbit coupling, which nothing else has, and a glass's lie in the tails of its bands. No energy has vibrations or temperature.", "known_errors": "Against 10 measured levels of dangling bonds at Si and SiC under SiO₂, HSE06 was 0.58 eV off on average (28% of the gap). That failed our check, as it did no better between like cases than predicting no change. On Si its +1/0 levels were on average 0.31 eV too low (28%), and its 0/−1 levels 0.13 eV too high (12%). On SiC those of a C adatom over a second-layer C, which may not be the measured centre, were 2.01 eV too high (62%). Against 46 measured levels of main-group defects in bulk crystals, placed in the middle of such stacks' channels, HSE06 gave a value for 43, and was 0.13 eV off on average (7% of the gap). That missed our marks, but beat predicting no change between like cases. Against 24 measured levels of transition metals placed likewise, HSE06 was 0.18 eV off on average (13% of the gap). That passed our check. Against 9 measured levels in insulators, which are less surely assigned, HSE06 gave a value for 7, and was 0.54 eV off on average (8% of the insulator's calculated gap), mostly too low. That missed our marks, but beat predicting no change between like cases. Against 36 measured valence offsets at insulators, HSE06 was 0.73 eV off on average (36% of their size), mostly too low. That missed our marks, but beat predicting no change between like cases. HSE06's isotropic hyperfine couplings were a median of 22% from 9 measured ones. That missed our marks, but beat predicting no change between like cases. This stack's HSE06 barrier for holes from monoclinic HfO₂ into amorphous SiO₂, as a mean over its interfaces, is 0.44 eV (43%) under the median of 2 laboratories' measurements. A 4×4 k-mesh moved r²SCAN's formation energies of seven defects by up to 0.03 eV (about 1%) in a stack on Si that is 12 Å wide, and a Si vacancy's by 0.18 eV (about 5%) in one of 11 Å. The search for forms had one round unless the method says two, and it can miss a lower one, above all in a glass. After one round, a harder search put some charge over 0.1 eV lower in r²SCAN in 18 of 70 random defects, by 0.55 eV on average (19% of those formation energies) and up to 1.3. After two, a third round did so in 8 of 50 others, by 0.47 eV on average (23% of those formation energies) and up to 1.0. A state with fewer than two unpaired electrons had our DFT code's light search for lower electronic states, and its standard one lowered none of 180 such states. In 139 defects, VASP's r²SCAN levels on the same structures differed by 0.02 eV on average (0.8% of the first layer's HSE06 gap).", "notes": ["The defect may have further levels in its own layer's wider gap, since a charge whose orbital lies in the bands of monoclinic HfO₂ can't be kept on it here."], "conventions": "Edges, levels and orbitals count from each functional's own valence edge of monoclinic HfO₂, where that layer comes nearest to the defect. A formation energy has the Fermi level there, and exchanges atoms with N₂ molecules and O₂ molecules. Atoms keep their numbers in the clean stack. The near atoms' places count from the defect's centre, with z across the layers. Each is at its periodic image nearest that, so a bond may cross the cell's edge. An IAO charge is an atom's charge in our DFT code's intrinsic atomic orbitals. A distortion includes any shift of whole layers against each other, which so small a cell can exaggerate.", "the_site_in_the_clean_stack_in_HSE06": {"atoms": [{"atom": "O229", "bonds_angstrom": ["Si 1.605", "Si 1.611"], "bond_angles_degrees": [128.7], "iao_charge": -0.91}]}, "band_edges_eV": {"HSE06": {"monoclinic HfO₂": {"valence": 0.0, "conduction": 5.68}, "amorphous SiO₂": {"valence": -0.61, "conduction": 6.86}}, "HISS": {"monoclinic HfO₂": {"valence": 0.0, "conduction": 6.51}, "amorphous SiO₂": {"valence": -0.67, "conduction": 7.87}}, "TASK": {"monoclinic HfO₂": {"valence": 0.0, "conduction": 5.51}, "amorphous SiO₂": {"valence": -0.54, "conduction": 7.96}}, "r²SCAN": {"monoclinic HfO₂": {"valence": 0.0, "conduction": 4.58}, "amorphous SiO₂": {"valence": -0.5, "conduction": 5.86}}, "G₀W₀ from HSE06, in the bulk crystal, on HSE06's scale, with no like correction to the defect's levels": {"known_error": "G₀W₀'s edges aren't shown to be better than the hybrids'. It has no vertex terms or vibrations, its gap of Si is 1.41 eV, or 26% over the 1.12 measured at room temperature, and a start from r²SCAN made seven crystals' gaps 6 to 15% narrower.", "monoclinic HfO₂": {"valence": -0.84, "conduction": 5.76}}}, "lowest held charges as the Fermi level rises through the gap of monoclinic HfO₂": {"HSE06": ["+1", "0", "−1"], "HISS": ["+1", "0", "−1"], "TASK": ["0", "−1"], "r²SCAN": ["0", "−1"]}, "charge_transition_levels": [{"charges": "+1/0", "eV": {"HSE06": 0.63, "HISS": 0.93, "TASK": -0.05, "r²SCAN": -0.27}, "against monoclinic HfO₂": {"in the gap": ["HSE06", "HISS"], "under the valence edge": ["TASK", "r²SCAN"]}, "in_HSE06": {"both_charges_can_be_the_lowest": true, "mass_weighted_distortion_angstrom_root_u": 7.9, "note": "The two charges differ in their bonds, so the distortion and any relaxation energy include that rebonding, which may have a barrier.", "from the edges of monoclinic HfO₂, eV": {"over_valence": 0.63, "under_conduction": 5.05}, "from the edges of amorphous SiO₂, eV": {"over_valence": 1.24, "under_conduction": 6.24}, "eV in a cell of twice the area": 0.63}}, {"charges": "0/−1", "eV": {"HSE06": 2.8, "HISS": 3.51, "TASK": 2.13, "r²SCAN": 2.05}, "against monoclinic HfO₂": {"in the gap": ["HSE06", "HISS", "TASK", "r²SCAN"]}, "in_HSE06": {"both_charges_can_be_the_lowest": true, "mass_weighted_distortion_angstrom_root_u": 2.4, "from the edges of monoclinic HfO₂, eV": {"over_valence": 2.8, "under_conduction": 2.89}, "from the edges of amorphous SiO₂, eV": {"over_valence": 3.4, "under_conduction": 4.07}, "at the fixed atoms of charge 0": {"vertical_level_eV": 4.24, "relaxation_energy_eV": 1.44}, "at the fixed atoms of charge −1": {"vertical_level_eV": 1.43, "relaxation_energy_eV": 1.37}, "eV in a cell of twice the area": 2.79}}], "U = E(q+1) + E(q−1) − 2E(q), in eV, by q": {"0": {"HSE06": 2.17, "HISS": 2.57, "TASK": 2.18, "r²SCAN": 2.33}}, "charge_states": [{"charge": "+1", "formation_energy_eV": {"HSE06": 4.74, "HISS": 4.55, "r²SCAN": 5.56}, "in_HSE06": {"net_spin_moment_mu_B": 0, "atoms": [{"atom": "N268", "bonds_angstrom": {"O139": 1.599, "Si172": 1.675, "Si181": 1.726}, "bond_angles_degrees": [59.5, 113.6, 116.5], "iao_charge": -0.68}, {"atom": "Hf1", "bonds_angstrom": {"O115": 2.021, "O127": 2.038, "O252": 2.074, "O217": 2.082, "O258": 2.171, "O103": 2.215}, "iao_charge": 1.62, "iao_charge_in_the_clean_stack": 1.62}, {"atom": "O139", "bonds_angstrom": {"N268": 1.599, "Si172": 1.627}, "bond_angles_degrees": [62.5], "iao_charge": -0.62, "iao_charge_in_the_clean_stack": -0.88}], "new_bonds_angstrom": {"O139–N268": 1.6, "Si172–N268": 1.67, "Si181–N268": 1.73}, "broken_bonds_angstrom": {"Hf1–O139": 3.3}, "largest_move_of_a_host_atom_angstrom": {"within 5 Å": 1.11, "beyond": 0.21}, "localised_orbitals": [{"eV": 0.04, "spin": "both", "filling": 1.0, "share_on_the_near_atoms": 0.96, "largest_shares": {"N268": 0.47, "O139": 0.32}}], "included_correction_for_periodic_images_eV": 0.05, "near_atoms_angstrom": {"N268": [-0.06, -0.03, -0.03], "O139": [-0.14, 1.32, 0.82], "Si172": [-1.27, 0.18, 1.1], "Si181": [1.15, -1.17, 0.45], "O238": [0.52, -2.53, -0.18], "O262": [2.54, -0.9, -0.21], "O251": [1.29, -1.43, 2.06], "O193": [-1.22, -0.54, 2.52], "O230": [-2.8, 0.33, 0.72], "O150": [-2.45, 0.57, -1.9], "O137": [2.09, 1.18, 2.27], "O144": [2.19, 2.81, -0.04], "Si182": [-3.38, 1.02, -0.66], "Hf10": [0.89, 0.05, 3.57], "Si180": [2.22, 2.63, 1.55], "O147": [-0.91, -0.7, -3.68], "Si154": [-2.39, -0.58, -3.08], "O127": [-0.24, 1.74, 3.79], "O258": [-2.51, 3.15, 2.07], "O217": [1.3, 3.66, 2.44], "Hf1": [-0.67, 3.61, 3.12], "O252": [-0.72, 5.24, 1.84], "O103": [-2.08, 3.14, 4.76], "O115": [-0.59, 5.16, 4.42]}}, "change of HSE06's formation energy in a cell of twice the area, eV": -0.01, "higher_forms_without_the_electronic_search": {"r²SCAN": [{"eV_higher": 0.21, "net_spin_moment_mu_B": 0, "new_bonds_angstrom": {"Si172–N268": 1.68, "Si181–N268": 1.74, "O193–N268": 1.66}}]}}, {"charge": "0", "formation_energy_eV": {"HSE06": 5.37, "HISS": 5.48, "r²SCAN": 5.29}, "in_HSE06": {"net_spin_moment_mu_B": 1, "atoms": [{"atom": "N268", "bonds_angstrom": {"Si181": 1.702, "Si172": 1.704}, "bond_angles_degrees": [120.4], "iao_charge": -0.77}], "new_bonds_angstrom": {"Si172–N268": 1.7, "Si181–N268": 1.7}, "largest_move_of_a_host_atom_angstrom": {"within 5 Å": 0.12, "beyond": 0.07}, "hirshfeld_spins": {"N268": 0.76}, "hyperfine_couplings_MHz": [{"atom": "N268", "isotope": "N-14", "isotropic": 22.8, "principal_values": [-17.5, -16.9, 102.7]}, {"atom": "Si181", "isotope": "Si-29", "isotropic": 37.3, "principal_values": [34.9, 37.8, 39.1]}, {"atom": "Si172", "isotope": "Si-29", "isotropic": 36.7, "principal_values": [35.4, 36.7, 38.1]}, {"atom": "O238", "isotope": "O-17", "isotropic": -18.2, "principal_values": [-28.1, -13.4, -13.2]}], "localised_orbitals": [{"eV": 0.1, "spin": "down", "filling": 1.0, "share_on_the_near_atoms": 0.89, "largest_shares": {"N268": 0.61}}, {"eV": 3.45, "spin": "down", "filling": 0.0, "share_on_the_near_atoms": 0.98, "largest_shares": {"N268": 0.73}}], "included_correction_for_periodic_images_eV": 0.0, "near_atoms_angstrom": {"N268": [0.0, 0.0, 0.0], "Si181": [1.11, -1.21, 0.45], "Si172": [-1.06, 0.67, 1.15], "O238": [0.47, -2.56, -0.18], "O139": [-0.58, 2.17, 1.4], "O262": [2.51, -0.99, -0.22], "O230": [-2.6, 0.47, 0.7], "O193": [-1.1, -0.26, 2.52], "O251": [1.28, -1.49, 2.07], "O137": [1.9, 1.17, 2.19], "O150": [-2.45, 0.64, -1.93], "O144": [2.08, 2.85, -0.02], "Si182": [-3.34, 1.06, -0.63], "Hf10": [0.87, 0.03, 3.59], "Si180": [2.12, 2.66, 1.58], "O147": [-0.94, -0.69, -3.69], "Si154": [-2.4, -0.54, -3.06]}}, "change of HSE06's formation energy in a cell of twice the area, eV": 0.0}, {"charge": "−1", "formation_energy_eV": {"HSE06": 8.17, "HISS": 8.99, "r²SCAN": 7.34}, "in_HSE06": {"net_spin_moment_mu_B": 0, "atoms": [{"atom": "N268", "bonds_angstrom": {"Si172": 1.608, "Si181": 1.609}, "bond_angles_degrees": [121.5], "iao_charge": -1.2}], "new_bonds_angstrom": {"Si172–N268": 1.61, "Si181–N268": 1.61}, "largest_move_of_a_host_atom_angstrom": {"within 5 Å": 0.23, "beyond": 0.1}, "localised_orbitals": [{"eV": 1.77, "spin": "both", "filling": 1.0, "share_on_the_near_atoms": 0.97, "largest_shares": {"N268": 0.71}}, {"eV": 2.33, "spin": "both", "filling": 1.0, "share_on_the_near_atoms": 0.97, "largest_shares": {"N268": 0.71}}], "included_correction_for_periodic_images_eV": 0.1, "near_atoms_angstrom": {"N268": [0.01, 0.0, 0.0], "Si172": [-1.0, 0.63, 1.09], "Si181": [1.02, -1.19, 0.38], "O139": [-0.62, 2.17, 1.46], "O238": [0.54, -2.64, -0.22], "O262": [2.52, -1.1, -0.19], "O193": [-1.08, -0.24, 2.55], "O230": [-2.62, 0.52, 0.78], "O251": [1.25, -1.51, 2.05], "O150": [-2.47, 0.63, -1.88], "O137": [1.97, 1.21, 2.27], "O144": [2.1, 2.86, -0.01], "Si182": [-3.34, 1.05, -0.56], "Hf10": [0.85, 0.01, 3.53], "Si180": [2.14, 2.67, 1.58], "O147": [-0.93, -0.68, -3.67], "Si154": [-2.39, -0.54, -3.01]}}, "change of HSE06's formation energy in a cell of twice the area, eV": -0.01}], "to_add_to_HSE06's_formation_energies_eV": {"with O from amorphous SiO₂ that is in equilibrium with the element Si": -4.29}, "charges_tried_and_not_held": {"HSE06": {"+5": "the charge or a change of bonds went elsewhere in the stack", "+2": "the charge or a change of bonds went elsewhere in the stack"}, "r²SCAN": {"+5": "the charge or a change of bonds went elsewhere in the stack", "+3": "the charge or a change of bonds went elsewhere in the stack", "+2": "a hole lay in the stack's own filled states, wholly or in part"}}, "agreement_of_the_functionals": {"formation_energies_of_one_sign": "3 of 3"}, "run_times": ["r²SCAN relaxation in our DFT code (267 atoms): 128 s on 16 vCPUs (AMD EPYC).", "search of the defect's forms with the learned potential PET-MAD, 2 runs (267 atoms): 184 to 278 s each on 16 vCPUs (AMD EPYC).", "r²SCAN single point with a search for lower states in our DFT code (267 atoms): 174 s on 32 vCPUs (AMD EPYC).", "r²SCAN rough single points on the proposed forms in our DFT code, 3 runs (267 atoms): 165 to 379 s each on 16 vCPUs (AMD EPYC 9755, Intel Xeon 6975P-C).", "r²SCAN relaxation in our DFT code, 25 runs (267 atoms): 14 to 62 s each on one H100.", "relaxations with a learned potential, and not DFT, 5 runs (267 atoms): 8 to 15 s each on one shared H100.", "r²SCAN single point with a search for lower states in our DFT code, 3 runs (267 atoms): 19 to 30 s each on one H100.", "HSE06 relaxation in our DFT code (267 atoms): 445 s on 32 vCPUs (AMD EPYC).", "HSE06 single point with a search for lower states in our DFT code (267 atoms): 61 s on one H200.", "HSE06 relaxation in our DFT code, 10 runs (267 to 534 atoms): 25 to 139 s each on one H100.", "HSE06 single point with a search for lower states in our DFT code, 7 runs (267 atoms): 67 to 170 s each on one H100.", "HISS single point with a search for lower states in our DFT code, 3 runs (267 atoms): 90 to 184 s each on one H100.", "HISS single point with a search for lower states in our DFT code (267 atoms): 89 s on one H200.", "TASK single point with a search for lower states in our DFT code, 3 runs (267 atoms): 19 to 31 s each on one H100.", "TASK single point with a search for lower states in our DFT code (267 atoms): 20 s on one H200."]}